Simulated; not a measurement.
{"formula": "MgIr2Al2", "space_group": "P4/mbm", "property": "orbital make-up of the electronic states", "method": {"name": "r²SCAN, with Löwdin's projections of the states", "program": "our DFT code", "known_error": "In our tests on 61 crystals, our DFT code and VASP agreed within 0.05 eV on a centre and 1 point on a share nine times in ten, but another choice of orbitals often changes a share by 10 to 60% of itself, and typically moves a centre by 0.1 eV, or by 0.3 for an early metal's d and 0.7 for a metal's p."}, "notes": ["Our DFT code projects the states on free atoms' orbitals, made orthogonal by Löwdin's method, and our own script averages over energy, so counts and shares are approximate.", "A shell's centre is the mean energy of the middle 80% of its filled states, over all its element's atoms, and its marks are the means around their 10% and 90% points. Its count includes its share of the bonds, so a formally empty shell has one too.", "Energies are from the Fermi level, and states are counted down to −12 eV, or −17 for Al 3p. A shell may have gaps between its marks, so its centre is a mean and needn't be a level. Weight in a distant band can pull a mark far out, and the centre too.", "Densities of states are of both spins, and are converged to about 5%, except beside narrow peaks and in dips. Those at the Fermi level are averaged over about 0.1 eV, so beside a steep edge they take in its tail.", "The rest of the states lies in shells that aren't named, such as most elements' outer s, or in no orbital, as between the atoms. Most metals' empty p shells aren't projected on, so their neighbours' counts and shares take in part of that weight.", "These states are calculated without spin–orbit coupling, which would split Ir 5d."], "caution": "The crystal's structure or ground state is in some doubt; see the notes after the results.", "structure": {"cell": {"a": 7.208, "c": 2.907}, "sites": [["Mg", "2a", 0, 0, 0], ["Ir", "4g", 0.1522, 0.6522, 0], ["Al", "4h", 0.3565, 0.8565, 0.5]], "relaxed_in": "r²SCAN", "starting_structure": "a calculated one from the Alexandria database"}, "values": {"filled_shells": {"Ir 5d": {"electrons_per_atom": 8.3, "centre_eV": -2.98, "lower_mark_eV": -5.3, "upper_mark_eV": -1.2}, "Al 3p": {"electrons_per_atom": 2.3, "centre_eV": -4.24, "lower_mark_eV": -7.8, "upper_mark_eV": -1.1}}, "states_at_the_fermi_level_per_eV_per_atom": 0.24, "mean_states_per_eV_per_atom_in_ranges_from_the_fermi_level": {"−1.5 to 0 eV": 0.48, "−0.3 to 0 eV": 0.26, "0 to 0.3 eV": 0.23, "0 to 1.5 eV": 0.23}, "shares_at_the_fermi_level_percent": {"Ir 5d": 48, "Al 3p": 30, "the rest": 22}, "states_at_the_fermi_level_per_eV_per_atom_of_its_element": {"Ir 5d": 0.29, "Al 3p": 0.18}}, "ground_state": {"method": "r²SCAN", "program": "our DFT code", "energy_above_hull_meV_per_atom": 50, "magnetic_order": "none"}, "notes_on_the_results": {"notes": ["Within 1.5 eV of the Fermi level the density of states, per eV and atom and averaged over about 0.1 eV, is highest (1.00) at the lower end of that range. Within 1.5 eV of the Fermi level it is lowest (0.22) at +1.20 eV.", "The remaining notes are on the crystal's structure and ground state.", "Another structure of this formula, one from Alexandria in space group P4/mbm too but with its atoms arranged differently, lies 12 meV per atom below the crystal."]}, "run_times": {"this_property": ["Our DFT code, r²SCAN single point with density of states (10 atoms, 300 k-points, 1,863-point k-mesh for the density of states): 9 s on 16 vCPUs (Intel Xeon)."]}}